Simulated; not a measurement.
{"formula": "Ba2ZrSnO6", "space_group": "Fm-3m", "property": "orbital make-up of the electronic states", "method": {"name": "r²SCAN, with Löwdin's projections of the states", "program": "our DFT code", "known_error": "In our tests on 61 crystals, our DFT code and VASP agreed within 0.05 eV on a centre and 1 point on a share nine times in ten, but another choice of orbitals often changes a share by 10 to 60% of itself, and typically moves a centre by 0.1 eV, or by 0.3 for an early metal's d and 0.7 for a metal's p."}, "notes": ["Our DFT code projects the states on free atoms' orbitals, made orthogonal by Löwdin's method, and our own script averages over energy, so counts and shares are approximate.", "A shell's centre is the mean energy of the middle 80% of its filled states, over all its element's atoms, and its marks are the means around their 10% and 90% points. Its count includes its share of the bonds, so a formally empty shell has one too.", "What a shell has below the lowest energy that is counted, as in the 2s bands of N, O and F, is left out, so its count can be short.", "Energies are from the valence-band top, and states are counted down to −12 eV, or −17 for Ba 5p and Sn 5s. A shell may have gaps between its marks, so its centre is a mean and needn't be a level. Weight in a distant band can pull a mark far out, and the centre too.", "The shares of the highest filled and the lowest empty state are means over any states that are degenerate with them. Those within 0.3 eV can differ, since a flatter band nearby can outweigh that state.", "The rest of the states lies in shells that aren't named, such as most elements' outer s, or in no orbital, as between the atoms. Most metals' empty p shells aren't projected on, so their neighbours' counts and shares take in part of that weight.", "The empty d shell of Ba is projected on for the shares, and not for the counts.", "The d shell of Ba is wide enough to take in part of the neighbours' states, so its weight in the filled states can be too high.", "These states are calculated without spin–orbit coupling, which would split Ba 5p and Sn 5p.", "The remaining notes are on the crystal's structure and ground state.", "The gap in r²SCAN is typically 20 to 30% too narrow, by our tests."], "values": {"filled_shells": {"Ba 5p": {"electrons_per_atom": 5.9, "centre_eV": -10.44, "lower_mark_eV": -10.7, "upper_mark_eV": -9.5}, "Zr 4d": {"electrons_per_atom": 1.9, "centre_eV": -2.71, "lower_mark_eV": -5.4, "upper_mark_eV": -1.7}, "Sn 5s": {"electrons_per_atom": 0.6, "centre_eV": -6.15, "lower_mark_eV": -6.4, "upper_mark_eV": -5.6}, "Sn 5p": {"electrons_per_atom": 0.9, "centre_eV": -3.62, "lower_mark_eV": -5.0, "upper_mark_eV": -2.2}, "O 2p": {"electrons_per_atom": 5.1, "centre_eV": -1.67, "lower_mark_eV": -4.1, "upper_mark_eV": -0.4}}, "shares_within_0.3_eV_of_the_valence_band_top_percent": {"O 2p": 97, "Ba 5d": 2, "the rest": 1}, "shares_within_0.3_eV_of_the_conduction_band_bottom_percent": {"Sn 5s": 37, "Zr 4d": 28, "O 2p": 15, "Ba 5d": 2, "the rest": 19}, "shares_of_the_highest_filled_state_percent": {"O 2p": 99, "the rest": 1}, "shares_of_the_lowest_empty_state_percent": {"Sn 5s": 40, "Zr 4d": 28, "O 2p": 12, "the rest": 20}}, "structure": {"cell": {"a": 8.332}, "sites": [["Ba", "8c", 0.25, 0.25, 0.25], ["Zr", "4a", 0, 0, 0], ["Sn", "4b", 0.5, 0.5, 0.5], ["O", "24e", 0.2514, 0, 0]], "relaxed_in": "r²SCAN", "starting_structure": "a calculated one from the Materials Project"}, "ground_state": {"method": "r²SCAN", "program": "our DFT code", "energy_above_hull_meV_per_atom": 0, "magnetic_order": "none"}, "notes_on_the_results": {"notes": ["The highest energy at which Ba 5p holds most of the states is −10.18 eV, and the next band begins 3.60 eV above that."]}, "run_times": {"this_property": ["Our DFT code, r²SCAN single point with density of states, 2 runs (10 atoms, 5×5×5 k-mesh, 12×12×12 k-mesh for the density of states): 5 to 6 s each on 16 vCPUs (AMD EPYC).", "Of these, the runs added for the analysis of the shells (methods run: r²SCAN) used 96 vCPU-seconds.", "Of these, the runs added for the analysis of the band edges (methods run: r²SCAN) used 80 vCPU-seconds.", "A calculation may also rest on runs that weren't added for it."]}}